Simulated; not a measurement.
{"formula": "K3LuSb2O6", "space_group": "P-3m1", "property": "electric field gradients and quadrupole couplings", "method": {"name": "r²SCAN", "program": "dft", "known_error": "In our tests on 74 crystals, 83 quadrupole couplings of various elements lay typically 10% from the measured ones, and within 25% four times in five, though small ones can be far off."}, "notes": ["The gradients are for atoms at rest. Vzz is the tensor's principal value of largest size. A coupling is the size of eQVzz/h, for the isotope's tabulated quadrupole moment Q (Stone, IAEA, INDC(NDS)-0833, 2021). A site's number counts its element's sites in the structure's order.", "Spin–orbit coupling is left out, which can move the gradients at and beside Lu and Sb. In our tests it moved some heavy elements' by next to nothing, and Bi's in Bi₂Se₃ by over half.", "The remaining notes are on the crystal's structure and ground state.", "The gap in r²SCAN is typically 20 to 30% too narrow, by our tests."], "structure": {"cell": {"a": 5.992, "c": 7.067}, "sites": [["K", "1a", 0, 0, 0], ["K", "2d", "1/3", "2/3", 0.3536], ["Lu", "1b", 0, 0, 0.5], ["Sb", "2d", "1/3", "2/3", 0.8203], ["O", "6i", 0.171, 0.829, 0.6869]], "relaxed_in": "r²SCAN", "starting_structure": "a guess, made by putting other elements into another crystal's structure, and relaxing or resizing it with learned potentials"}, "values": {"sites": {"K1": {"Vzz_1e21_V_per_m2": -4.24, "asymmetry": 0.0, "isotope": "39K", "quadrupole_coupling_size_MHz": 6.19, "highest_NQR_line_MHz": 3.09}, "K2": {"Vzz_1e21_V_per_m2": 1.21, "asymmetry": 0.0, "isotope": "39K", "quadrupole_coupling_size_MHz": 1.77, "highest_NQR_line_MHz": 0.883}, "Lu": {"Vzz_1e21_V_per_m2": -3.89, "asymmetry": 0.0, "isotope": "175Lu", "quadrupole_coupling_size_MHz": 328, "highest_NQR_line_MHz": 70.3}, "Sb": {"Vzz_1e21_V_per_m2": -31.7, "asymmetry": 0.0, "Vzz_axis": "along c", "isotope": "121Sb", "quadrupole_coupling_size_MHz": 416, "highest_NQR_line_MHz": 125}, "O": {"Vzz_1e21_V_per_m2": 7.86, "asymmetry": 0.16, "isotope": "17O", "quadrupole_coupling_size_MHz": 4.87, "highest_NQR_line_MHz": 1.45}}}, "ground_state": {"method": "r²SCAN", "program": "dft", "energy_above_hull_meV_per_atom": 0, "magnetic_order": "none"}, "notes_on_the_results": {"notes": ["By Löwdin's projections, Sb's p orbital along the axis of Vzz holds 1.02 electrons, and the two across it 0.60 each on average. These counts move charge from anions to cations, so they compare only between sites with like neighbours, and to about 0.03 electron. In our tests such counts followed large changes of a gradient, but not always those of about 10%."]}, "run_times": {"this_property": ["r²SCAN single point with electric field gradients (12 atoms, 243 k-points): 19 s on 4 vCPUs (Intel Xeon).", "r²SCAN single point (12 atoms, 243 k-points): 23 s on 4 vCPUs (Intel Xeon).", "Together these used 2.8 vCPU-minutes."]}}